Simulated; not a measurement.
{"material": "amorphous Si₅₄N₃₆H₁₀ at 2.268 g/cm³", "family": "covalent amorphous films", "design": {"base": "Si", "second": "H", "second_percent": 10, "third": "N", "third_percent": 36, "fourth": null, "fourth_percent": 0, "packing": 85}, "nominal_atomic_percent": {"H": 10.0, "N": 36.0, "Si": 54.0}, "method": "One cell of this glass, which learned potentials quenched from the melt and DFT then relaxed. One cell's values scatter about the glass's. Springs hindered gas molecules from forming while it was hot, and where there is Si they also hinder any O from bonding to C or H. The density is an input. So fast a quench leaves far more dangling bonds than a real film has, and the composition may really crystallise or unmix. VASP then calculated the cells in r²SCAN+rVV10 at one k-point, without spin. A cell counts as relaxed if no force is over 0.15 eV/Å. A learned potential proposes how the ions follow a strain or a field, and directions in which it slides are pinned. That can leave one cell's modulus a fifth too high. The moduli are Voigt's averages, an upper bound. Neighbours are counted within 0.4 Å of the sum of their covalent radii but not across four-membered rings, and their means are over the atoms other than hydrogen. The mean bond length averages each kind of bond's median, and leaves out bonds to hydrogen. The formation energy is from the elements' crystals and molecules, whose runs had their own cutoff and k-meshes, with no correction. The electrons' responses are plain r²SCAN's. The spectrum is of independent electrons on a finer mesh, with the empty bands raised by HSE06's shift. The index is at 633 nm, from ε∞ in a finite field, with that spectrum's dispersion. A defect's absorption can pull a cell's index below √ε∞.", "check_against_measurements": {"summary": "Against measurements on deposited films, at their measured densities, this method's mean error, and its root-mean-square error in a change, were: Young's modulus 15% high and 31% (9 cases, and 4 with no value); index 31% high and 76% (10 cases, and 7 with no value); dielectric constant κ 4% low and 23% (13 cases, and 1 with no value). Over amorphous materials of all sorts, they were 1% high and 2% for 50 bond lengths, and 1% high and 13% for 53 coordination numbers. The index did no better than predicting no change. No formation energy or thermal conductivity was compared.", "properties": {"Young's modulus": {"bar": "missed, with an error in a change of 31%, against a bar of 22% and 143% for predicting no change", "least_change_taken_as_resolved": "37%"}, "dielectric constant κ": {"bar": "missed, with an error in a change of 23%, against a bar of 15% and 40% for predicting no change", "least_change_taken_as_resolved": "27%"}, "mean bond length": {"bar": "missed, with an error in a change of 2.7% among films, against a bar of 2% and 22% for predicting no change", "least_change_taken_as_resolved": "4%"}, "mean coordination number": {"bar": "missed, with an error in a change of 13% (15% among films), against a bar of 10% and 69% for predicting no change", "least_change_taken_as_resolved": "17%"}}, "failed": {"refractive index": "an error in a change of 76%, against a bar of 3.5% and 18% for predicting no change"}}, "atoms_in_the_cell": {"H": 11, "N": 39, "Si": 58}, "density_g_per_cm3": 2.268, "youngs_modulus_gpa": 127.885, "mean_coordination": 3.557, "mean_bond_length_angstrom": 1.957, "formation_energy_ev_per_atom": -0.53, "pressure_gpa": -3.492, "static_dielectric_constant": 9.195, "refractive_index": 2.749, "bulk_modulus_gpa": 75.159, "shear_modulus_gpa": 52.566, "electronic_dielectric_constant": 6.302, "hse06_gap_between_levels_at_gamma_ev": 1.432, "failures": [], "structure_from_the_learned_potential": {"cubic_cell_side_angstrom": 11.698, "positions_angstrom": {"H": [[1.881, 0.383, 1.917], [7.723, 10.894, 0.505], [2.858, 1.06, 11.613], [2.259, 6.631, 11.669], [10.282, 8.664, 1.731], [10.182, 6.214, 11.023], [5.975, 9.19, 1.001], [5.9, 6.808, 10.561], [0.852, 10.272, 0.679], [1.761, 8.214, 10.017], [5.056, 3.112, 8.331]], "N": [[0.902, 4.46, 0.409], [2.029, 9.841, 7.95], [8.962, 0.257, 7.438], [4.945, 8.629, 5.901], [1.043, 0.41, 9.344], [11.04, 2.015, 0.828], [3.318, 3.109, 5.112], [9.302, 7.546, 8.132], [6.78, 10.624, 5.074], [0.217, 10.892, 0.2], [9.675, 11.535, 2.053], [6.727, 6.7, 7.067], [6.528, 4.324, 11.412], [1.485, 5.154, 9.404], [8.847, 3.049, 10.974], [4.981, 11.169, 7.018], [5.084, 2.037, 10.681], [3.846, 0.024, 9.362], [8.361, 4.911, 8.747], [2.057, 5.05, 6.71], [2.501, 0.677, 6.919], [0.412, 2.385, 7.404], [6.804, 0.446, 2.651], [7.751, 9.572, 2.831], [11.48, 3.022, 9.999], [7.231, 9.402, 7.427], [2.805, 10.35, 5.249], [2.557, 2.645, 9.532], [4.183, 4.689, 10.645], [11.306, 9.588, 9.363], [10.216, 0.469, 10.714], [9.54, 10.747, 4.85], [0.099, 11.241, 6.434], [10.956, 5.028, 7.643], [0.742, 7.385, 7.72], [4.556, 0.698, 4.539], [4.901, 9.826, 3.317], [10.639, 5.814, 10.209], [8.591, 8.209, 5.349]], "Si": [[2.408, 11.436, 8.438], [7.863, 3.66, 0.614], [0.226, 4.667, 10.458], [2.439, 7.149, 4.474], [5.472, 0.064, 8.569], [1.068, 8.696, 8.818], [3.029, 4.332, 9.423], [10.495, 5.664, 3.485], [6.19, 6.554, 2.683], [3.527, 1.406, 10.351], [9.796, 5.89, 8.666], [0.029, 1.508, 4.179], [3.725, 5.205, 7.37], [8.803, 2.02, 7.45], [4.653, 5.828, 4.414], [1.786, 1.632, 2.713], [0.829, 6.864, 2.798], [9.87, 9.261, 8.418], [10.524, 3.53, 4.556], [4.212, 5.389, 2.135], [8.0, 11.05, 1.939], [7.025, 3.341, 6.236], [7.94, 10.7, 8.432], [0.951, 2.148, 9.057], [10.611, 11.162, 3.544], [11.146, 8.814, 2.943], [3.829, 9.096, 4.552], [0.702, 2.942, 1.164], [1.875, 4.131, 5.22], [0.888, 5.665, 7.842], [10.314, 2.187, 10.93], [0.619, 7.869, 5.99], [7.99, 7.894, 6.98], [5.979, 2.275, 9.168], [1.985, 5.751, 1.122], [1.403, 10.014, 6.294], [4.763, 3.88, 5.767], [8.167, 3.227, 9.357], [10.193, 7.615, 4.768], [8.161, 9.734, 4.537], [5.118, 6.996, 6.398], [10.08, 10.871, 6.541], [5.972, 9.924, 6.397], [5.02, 3.461, 11.624], [5.76, 5.367, 10.192], [3.723, 11.673, 5.92], [4.991, 3.205, 2.225], [6.143, 8.893, 2.442], [7.11, 2.213, 2.446], [5.768, 11.325, 3.833], [10.737, 3.409, 6.919], [8.264, 5.233, 2.472], [3.749, 2.06, 3.795], [8.16, 3.489, 4.135], [10.687, 0.257, 0.731], [11.56, 11.13, 10.203], [6.844, 5.162, 7.911], [0.886, 1.104, 6.329]]}}, "structure_relaxed_by_dft": {"cubic_cell_side_angstrom": 11.698, "positions_angstrom": {"H": [[1.87, 0.375, 1.871], [7.7, 10.93, 0.494], [2.829, 1.029, 11.627], [2.285, 6.637, 11.612], [10.161, 8.708, 1.747], [10.22, 6.262, 11.037], [5.974, 9.194, 1.004], [5.965, 6.807, 10.499], [0.821, 10.261, 0.704], [1.748, 8.203, 10.047], [5.049, 3.089, 8.294]], "N": [[0.912, 4.473, 0.442], [2.004, 9.825, 7.955], [8.981, 0.241, 7.442], [4.924, 8.623, 5.925], [1.047, 0.396, 9.353], [11.017, 2.038, 0.827], [3.336, 3.224, 5.049], [9.291, 7.543, 8.139], [6.74, 10.621, 5.076], [0.204, 10.892, 0.216], [9.647, 11.571, 2.062], [6.71, 6.696, 7.101], [6.543, 4.316, 11.401], [1.492, 5.154, 9.442], [8.847, 3.027, 10.938], [4.97, 11.179, 7.005], [5.069, 2.038, 10.702], [3.846, 0.029, 9.351], [8.343, 4.903, 8.781], [2.053, 4.998, 6.796], [2.492, 0.661, 6.911], [0.39, 2.344, 7.425], [6.771, 0.467, 2.666], [7.734, 9.605, 2.836], [11.501, 3.022, 10.011], [7.197, 9.385, 7.446], [2.786, 10.288, 5.259], [2.563, 2.636, 9.54], [4.208, 4.678, 10.636], [11.29, 9.576, 9.37], [10.222, 0.47, 10.709], [9.511, 10.758, 4.86], [0.105, 11.222, 6.403], [10.948, 5.003, 7.674], [0.707, 7.372, 7.738], [4.493, 0.687, 4.521], [4.89, 9.766, 3.333], [10.629, 5.798, 10.231], [8.553, 8.216, 5.357]], "Si": [[2.404, 11.419, 8.437], [7.894, 3.653, 0.582], [0.231, 4.665, 10.48], [2.287, 6.954, 4.554], [5.453, 0.095, 8.541], [1.055, 8.677, 8.834], [3.038, 4.327, 9.421], [10.54, 5.693, 3.448], [6.364, 6.504, 2.586], [3.514, 1.393, 10.371], [9.783, 5.874, 8.687], [0.058, 1.516, 4.171], [3.729, 5.218, 7.378], [8.804, 2.01, 7.432], [5.134, 5.741, 4.389], [1.798, 1.619, 2.684], [0.793, 6.953, 2.757], [9.851, 9.252, 8.429], [10.631, 3.568, 4.547], [4.223, 5.47, 2.27], [7.971, 11.08, 1.937], [7.06, 3.327, 6.199], [7.926, 10.689, 8.423], [0.958, 2.137, 9.064], [10.577, 11.192, 3.556], [11.083, 8.849, 2.917], [3.805, 9.005, 4.576], [0.647, 2.981, 1.238], [1.976, 4.448, 5.102], [0.886, 5.646, 7.876], [10.319, 2.186, 10.905], [0.532, 7.843, 5.999], [7.961, 7.884, 6.995], [5.947, 2.278, 9.178], [2.002, 5.809, 1.107], [1.379, 9.971, 6.293], [4.818, 3.863, 5.771], [8.144, 3.205, 9.345], [10.154, 7.641, 4.774], [8.132, 9.747, 4.543], [5.122, 6.972, 6.338], [10.085, 10.861, 6.54], [5.951, 9.91, 6.407], [5.03, 3.468, 11.641], [5.781, 5.36, 10.181], [3.69, 11.645, 5.906], [4.982, 3.259, 2.236], [6.151, 8.867, 2.445], [7.112, 2.232, 2.451], [5.723, 11.314, 3.829], [10.758, 3.399, 6.917], [8.411, 5.221, 2.372], [3.732, 2.099, 3.79], [8.247, 3.501, 4.099], [10.676, 0.274, 0.737], [11.555, 11.119, 10.212], [6.834, 5.163, 7.922], [0.888, 1.099, 6.326]]}}, "run_times": ["melt and quenches on learned NEPs in LAMMPS, and an anneal on PET-MAD-S 1.6, 6 runs (105 to 109 atoms): 4,691 to 6,679 s each on 4 vCPUs (AMD EPYC).", "r²SCAN+rVV10 relaxation in VASP, 6 runs (105 to 109 atoms): 409 to 1,550 s each on 16 vCPUs (AMD EPYC, Intel Xeon).", "r²SCAN response to a field in VASP, 4 runs (108 to 109 atoms): 1,002 to 2,530 s each on 16 vCPUs (AMD EPYC, Intel Xeon).", "r²SCAN response to a field in VASP (again, by damped steps, as the Born charges had missed their sum rule), 3 runs (108 to 109 atoms): 2,239 to 5,019 s each on 16 vCPUs (AMD EPYC, Intel Xeon).", "r²SCAN+rVV10 force constants in VASP, 4 runs (108 to 109 atoms): 698 to 1,229 s each on 16 vCPUs (AMD EPYC, Intel Xeon).", "r²SCAN+rVV10 elastic constants in VASP, 6 runs (105 to 109 atoms): 845 to 1,947 s each on 16 vCPUs (AMD EPYC, Intel Xeon).", "HSE06 levels in VASP, 4 runs (108 to 109 atoms): 115 to 173 s each on 16 vCPUs (AMD EPYC, Intel Xeon).", "r²SCAN optical spectrum in VASP, 4 runs (108 to 109 atoms): 595 to 924 s each on 16 vCPUs (AMD EPYC, Intel Xeon)."]}